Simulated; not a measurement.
{"formula": "NaLi2Fe(CO3)(PO4)", "space_group": "P2_1", "property": "relaxed structure and formation energy", "method": {"name": "r²SCAN+U (U = 2.5 eV on Fe)", "program": "dft", "known_error": "On oxides and halides with a U in our tests, it missed measured formation enthalpies by 0.03 eV per atom and volumes by 1% on average. Its competing phases and elements may have used any of our builds. Put on one zero, their energies agreed within 0.13 meV per atom in nine of ten, but about one magnetic run in fifty ended in another state."}, "notes": ["A learned potential took the relaxation's first steps, and DFT finished it. No distortion of lower symmetry was looked for, except any that an order of spins or orbitals brings, so the crystal may be unstable against one.", "The hull is built from a list of measured and predicted phases of these elements, in the same method. Most of those were relaxed by a learned potential and then loosely by DFT, which in a few left the potential's cell as it was.", "The energies of the metals with a U, and of O₂, F₂ and Cl₂, each have a shift that is fitted to measured formation enthalpies.", "A label such as Li1 counts that element's sites, in the structure's order.", "Its gap is called direct or indirect in the zone of the magnetic cell, which is twice as large as the crystal's primitive cell and folds its bands.", "In our tests on oxides, the gap in r²SCAN with a U missed measured ones by 0.5 eV on average, and was about as often too wide as too narrow.", "r²SCAN+U can choose the wrong magnetic order, or give one to a crystal that really has none."], "caution": "Some of these results are doubtful; see the notes after them.", "values": {"formation_energy_eV_per_atom": -2.192, "energy_above_hull_meV_per_atom": 33, "band_gap_eV": 3.5, "gap_is_direct": true, "least_direct_gap_eV": 3.5, "density_g_per_cm3": 2.97, "volume_Å3_per_atom": 10.67, "magnetic_order": "antiferromagnetic", "kind_of_order_is_decided_in_this_method": true, "net_moment_μB_per_formula_unit": 0.0, "dimensions_of_bonding": 3, "is_polar": true, "nearest_neighbours_Å": {"C–O": 1.28, "P–O": 1.52, "Li–O": 1.89, "Fe–O": 2.06, "Na–O": 2.31}, "neighbours": {"Na": "7 O (6 at 2.31 to 2.70 and 1 at 3.13 Å), 1 Fe at 3.02 Å and 1 Li at 3.07 Å [4 more O at 3.41 to 3.45 Å]", "Li1": "5 O at 2.07 to 2.15 Å", "Li2": "4 O at 1.89 to 2.14 Å [LiO₄, with angles of 70 to 130°]", "Fe": "6 O at 2.06 to 2.33 Å [FeO₆ octahedron, uneven bonds, angles 59 to 108°]", "C": "3 O (2 at 1.28 and 1 at 1.30 Å)", "P": "4 O (1 at 1.52 and 3 at 1.55 Å)", "O1": "1 C at 1.30 Å, 1 Li at 2.07 Å, 1 Fe at 2.16 Å and 1 Na at 2.31 Å", "O2 and O5": "1 P at 1.52 to 1.55 Å, 1 Li at 2.12 to 2.15 Å, 1 Fe at 2.13 to 2.14 Å and 1 Na at 2.35 to 2.41 Å", "O3": "1 C at 1.28 Å, 2 Li at 1.97 and 2.13 Å and 1 Na at 2.31 Å", "O4": "1 P at 1.55 Å, 1 Fe at 2.08 Å, 1 Li at 2.14 Å and 2 Na at 2.41 and 2.70 Å", "O6": "1 P at 1.55 Å, 1 Fe at 2.06 Å and 2 Li at 2.10 and 2.14 Å", "O7": "1 C at 1.28 Å, 1 Li at 1.89 Å, 1 Fe at 2.33 Å and 1 Na at 3.13 Å"}, "shortest_distances_of_other_pairs_Å": {"Li–Fe": 2.96, "Na–C": 3.05, "Na–P": 3.11, "Li–Li": 3.24}, "lowest_mixture_of_other_formulas": [{"formula": "Li3PO4", "space_group": "Pmn2_1", "share_of_atoms": 0.41, "formation_energy_eV_per_atom": -2.662, "structure_is_from": "the Materials Project"}, {"formula": "Na3Fe(CO3)(PO4)", "space_group": "P2_1/m", "share_of_atoms": 0.333, "formation_energy_eV_per_atom": -2.16, "structure_is_from": "the Materials Project"}, {"formula": "FeCO3", "space_group": "C2/c", "share_of_atoms": 0.256, "formation_energy_eV_per_atom": -1.61, "structure_is_from": "the Materials Project"}], "energy_above_that_mixture_meV_per_atom": 33}, "structure": {"cell": {"a": 5.044, "b": 6.482, "c": 8.533, "beta": 96.24}, "sites": [["Na", "2a", 0.2281, 0, 0.2681], ["Li", "2a", 0.2249, 0.4731, 0.2749], ["Li", "2a", 0.2999, 0.7459, 0.8984], ["Fe", "2a", 0.2868, 0.2275, 0.6658], ["C", "2a", 0.1691, 0.2367, 0.9575], ["P", "2a", 0.2302, 0.7353, 0.5927], ["O", "2a", -0.003, 0.2122, 0.8344], ["O", "2a", 0.0756, 0.2651, 0.4358], ["O", "2a", 0.0891, 0.26, 0.0938], ["O", "2a", 0.295, 0.5446, 0.6996], ["O", "2a", 0.3454, 0.7192, 0.4354], ["O", "2a", 0.3554, 0.9157, 0.6953], ["O", "2a", 0.4172, 0.2378, 0.9364]], "relaxed_in": "r²SCAN+U (U = 2.5 eV on Fe)", "before_relaxation": {"source": "a calculated one from the Materials Project", "space_group": "P2_1", "cell": {"a": 5.116, "b": 6.603, "c": 8.615, "beta": 95.68}, "sites": [["Na", "2a", 0.2305, 0, 0.2636], ["Li", "2a", 0.2281, 0.4723, 0.2769], ["Li", "2a", 0.289, 0.7531, 0.8971], ["Fe", "2a", 0.2885, 0.2312, 0.6639], ["C", "2a", 0.1823, 0.2443, 0.9582], ["P", "2a", 0.2267, 0.7367, 0.5902], ["O", "2a", 0.0086, 0.2184, 0.8375], ["O", "2a", 0.0778, 0.2626, 0.4364], ["O", "2a", 0.1047, 0.2677, 0.0956], ["O", "2a", 0.2949, 0.549, 0.6969], ["O", "2a", 0.3399, 0.7205, 0.4315], ["O", "2a", 0.3475, 0.9177, 0.6905], ["O", "2a", 0.4288, 0.246, 0.9342]]}}, "notes_on_the_results": {"notes": ["Through its 7 O, Na shares a face with 1 Fe, edges with 3 Li, 1 Fe and 1 P, and corners with 2 Na, 2 Li, 1 Fe, 3 C and 2 P. Through its 5 O, Li1 shares edges with 2 Na and 1 Fe, and corners with 2 Li (Li–O–Li 102 to 104°), 2 Fe, 2 C and 3 P. Through its 4 O, Li2 shares edges with 1 Na and 1 P, and corners with 2 Na, 2 Li (Li–O–Li 102 to 104°), 3 Fe and 2 C. Through its 6 O, Fe shares a face with 1 Na, edges with 1 Na, 1 Li and 1 C, and corners with 1 Na, 5 Li and 4 P. Through its 3 O, C shares an edge with 1 Fe, and corners with 3 Na and 4 Li. Through its 4 O, P shares edges with 1 Na and 1 Li, and corners with 2 Na, 3 Li and 4 Fe.", "The formation energy is relative to bcc Na, bcc Li, Fe's fitted energy, graphite, black P (measured enthalpies usually start from red P or else from white P, which lies higher) and O₂'s fitted energy.", "Another structure of this formula, one from the Materials Project in space group P-1, lies 2 meV per atom below the crystal, which counts as a tie, and has nearly the same volume.", "Occupations of the d shells' natural orbitals, out of 1 for each spin, with U = 2.5 eV on Fe: Fe, majority 1.00 × 4, 0.99 and minority 0.98, 0.12, 0.08, 0.03 × 2.", "The electrons with a U may settle in several states, and this is the lowest that a search found in this cell."]}, "run_times": {"relaxation_and_ground_state": ["The learned potential PET-OMat, first guess at the structure, which DFT may not use (26 atoms): 11 s on 4 vCPUs (AMD EPYC).", "r²SCAN+U single point, 17 runs (spin-polarised): from 15 s (52 atoms, 18 k-points, light settings) to 84 s (52 atoms, 72 k-points) on 16 vCPUs, summing to 8.3 min.", "r²SCAN+U single point, 4 runs (26 atoms): from 22 s (24 k-points, light settings) to 48 s (24 k-points, spin-polarised, light settings) on 4 vCPUs (Intel Xeon), summing to 2.5 min.", "r²SCAN+U search for the lowest filling of the orbitals (26 atoms, 12 k-points, spin-polarised, light settings): 5.9 min on 4 vCPUs (Intel Xeon).", "r²SCAN+U search for the lowest filling of the orbitals (52 atoms, 9 k-points, spin-polarised, light settings): 41 s on 16 vCPUs (Intel Xeon).", "r²SCAN+U relaxation (26 atoms, 36 k-points, spin-polarised, 7 steps): 49 s on 16 vCPUs (Intel Xeon).", "r²SCAN+U single point with band energies, 2 runs (52 atoms, 72 k-points, spin-polarised): 2.6 min (bands at 30 k-points) and 4.1 min (bands at 78 k-points) on 16 vCPUs (Intel Xeon).", "Together these used 5.0 vCPU-hours."]}}